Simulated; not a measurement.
{"formula": "MgCoBO4", "space_group": "Pnma", "property": "point defect", "of": {"defect": "interstitial H"}, "method": {"name": "r²SCAN supercell at one k-point, searched from several starting structures in PBEsol, corrected for its size, and set against HSE06's band edges", "program": "VASP 6.6.1, with our DFT code for the band edges and the permittivity, and pydefect 0.10.1 for the correction"}, "notes": ["Charges from +1 to −1 were calculated, in a supercell of 112 atoms whose images lie 10.3 Å apart. There, at one mean-value k-point, away from Γ, VASP relaxed twelve defect structures with PBEsol, and then, with r²SCAN, the best at each charge that the defect held. A relaxation stops, often at its first step in the second functional, once it is predicted to gain under 4 meV more in the first or 8 meV in the second, and that gain is counted. One that runs out of steps may have up to 50 meV left. The size correction (after Kumagai and Oba) uses a static permittivity of 6.6 to 9.0 by axis.", "Only its likeliest places were calculated, so a lower one may have been missed. Only the nearest neighbours are listed, so longer bonds may be left out. The host's Co may turn high-spin beside a defect, which wasn't sought, so lower states may have been missed.", "The remaining notes are on the crystal's structure and ground state.", "The gap in r²SCAN is typically 20 to 30% too narrow, by our tests."], "caution": "Some of these results are doubtful; see the notes after them.", "structure": {"cell": {"a": 9.837, "b": 5.682, "c": 4.319}, "sites": [["Mg", "4c", 0.2264, 0.25, 0.4898], ["Co", "4a", 0, 0, 0], ["B", "4c", 0.414, 0.25, 0.9151], ["O", "4c", 0.0532, 0.25, 0.7426], ["O", "4c", 0.4173, 0.25, 0.2526], ["O", "8d", 0.1501, 0.5398, 0.2782]], "relaxed_in": "r²SCAN", "starting_structure": "a guess, made by putting other elements into another crystal's structure, and relaxing or resizing it with learned potentials"}, "values": {"stable_charges": null, "transition_levels": null, "formation_energy_with_fermi_level_at_valence_band_top_eV": null, "formation_energy_with_fermi_level_in_mid_gap_eV": null}, "ground_state": {"method": "r²SCAN", "program": "our DFT code", "energy_above_hull_meV_per_atom": 0, "magnetic_order": "none"}, "notes_on_the_results": {"notes": ["The band edges are HSE06's, by our DFT code, 4.4 eV apart. Aligned by the mean electrostatic potential, HSE06's valence-band top lies 1.58 eV below r²SCAN's, and its conduction-band bottom 0.76 eV above r²SCAN's, whose gap is 2.07 eV with the supercell's settings. Unless it is said below, a deep level stays put while those edges move, so its depth changes by that edge's shift.", "The defect's levels aren't settled, since at a charge of −1 a run didn't finish or didn't settle.", "The study goes on without counting those runs of the defect, so none of the numbers below is settled. As the Fermi level rises through the gap, the defect's charge goes from +1 to 0. (+1/0) lies 3.15 eV above the valence-band top and 1.26 eV below the conduction-band bottom: its electron traps itself on a single Co (one with 6 O neighbours). That comes from the closed shell's own orbital, counted from the band edge, which avoids the self-interaction that spreads such a carrier. This level moves with that edge, so HSE06's shift is no part of its depth.", "At a charge of +1, it has 1 O at 0.99 Å. At a charge of 0 the defect has the trapped electron. 75% of its orbital is on one Co, with 9% on one O nearby. The Co's 6 bonds to O, of 1.88 to 2.00 Å, lengthen by between 0.01 and 0.21 Å.", "Formation energy, not settled: 1.22 eV with the Fermi level in mid-gap (−0.98 eV at the valence-band top and 2.17 eV at the conduction-band bottom), under the conditions of growth that favour the defect most, with a chemical potential, counted from the element at 0 K, of −1.00 eV for H, in equilibrium with solid Mg₂B₂O₅ from the Materials Project, solid Co₃O₄ from the Materials Project and solid Mg₂[B₂O₄(OH)](OH) from the Materials Project. Steam and other gaseous compounds are counted only as solids at 0 K, so in a crystal that hydrogen reduces easily the true energy is higher. Where the energy is below zero, the defect would form until it had moved the Fermi level. From H₂ gas at 1000 K and 1 bar, whatever else that would form, H⁺ costs −1.26 eV with the Fermi level at the valence-band top.", "At a charge of 0 the defect can capture a hole from the valence-band top, which frees 3.15 eV. Its luminescence isn't settled, since its levels aren't, so these numbers are only for information. The atoms then move, by 1.5 amu^½ Å in mass-weighted distance, and give 0.84 eV to phonons, so the emission peaks at 2.30 eV. Of that relaxation, 0.23 eV is the correction for the cell's size, mostly for the ions' polarisation beyond it. The motion and its forces are only those within the cell. By the forces that set off that motion, the phonons' mean energy is 76 meV, and so the Huang–Rhys factor is 11. That makes the band 0.60 eV wide at half its height in the cold, and 0.63 eV at 300 K. The two states' parabolas cross 1.6 eV up, which is the classical barrier to capture without light. Any error in HSE06's gap passes into these energies.", "At a charge of −1 at least one starting structure didn't settle, or rearranged the whole cell, and is left out."], "on_the_method": {"known_error": "This sort of defect wasn't checked systematically, but donors' levels deeper than 0.1 eV were 0.4 eV from measured ones on average, and anion vacancies' 0.6 eV; formation energies were 0.5 eV off for Schottky and Frenkel pairs, nearly all in halides, and a like calculation of neutral oxygen vacancies was 0.8 eV off."}}, "run_times": {"this_property": ["Our DFT code, r²SCAN single point (28 atoms, 40 k-points): 10 s on 4 vCPUs (Intel Xeon).", "Our DFT code, HSE06 single point with band energies (28 atoms, 48 k-points, bands at 2 k-points): 2.0 min on 16 vCPUs (Intel Xeon).", "Our DFT code, r²SCAN single point with band energies (28 atoms, 105 k-points, bands at 4 k-points): 15 s on 4 vCPUs (Intel Xeon).", "Our DFT code, r²SCAN DFPT Γ-point phonons, permittivity and Born charges with their ground state (28 atoms, 60 k-points, further k-points of its own for the field's response): 1.7 min on 16 vCPUs (Intel Xeon).", "pydefect, finite-size charge corrections, 17 runs: 2 to 4 s each on 4 vCPUs (AMD EPYC), summing to 47 s.", "Its runs, timed or not, include those on the perfect crystal, and any on an element, but not those behind its hull of competing phases."]}}